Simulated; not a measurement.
{"step": "RhCl3* → RhCl2* + Cl*", "covered_by": "B*, 24 in the cell, or 23.8 a nm²", "face": "Rh(111)", "about": "Part of a network of reactions for the thermal atomic layer deposition of Rh on itself. The slab was cut from the crystal at rev-vdW-DF2's lattice (a = 3.811 Å), and is 6.6 Å thick, with its lowest 50% of atoms held. In rev-vdW-DF2's tests of this slab with Cl, CO and an adatom, a finer k-mesh than the energies' moved an energy of adsorption by up to 0.01 eV (0.6%), a wider cell (where the site was the same) by 0.04 eV (2.1%), and more held layers by 0.06 eV (3.0%), where the percentages are of those energies' mean size. The clean slab has no moment in rev-vdW-DF2, but r²SCAN+rVV10 has a magnetic state that is 3 meV an atom lower, which isn't used.", "method": "Plane-wave PAW DFT in our DFT code. rev-vdW-DF2 made the structures and vibrations, from starts that learned potentials proposed, and r²SCAN+rVV10, optB88-vdW and RPBE are single points on those structures. optB88-vdW is close kin to rev-vdW-DF2, so their agreement shows little. RPBE has no dispersion, so it binds large fragments too weakly, to the slab and to each other. A star marks what is adsorbed. Energies are electronic, with no zero-point energy unless they say so. PET-MAD ran with D3 dispersion. The slab is Rh64, with its lowest 32 atoms held, in a cell of 1.01 nm² by 25 Å, with a dipole correction. Its k-mesh is 2×2 shifted for structures and 3×3 shifted for energies, which are extrapolated from a Gaussian smearing of 0.2 eV. Each energy had a search for lower electronic states. rev-vdW-DF2's also tested for a magnet, and the other methods have spin only where it found one. In a bond or a structure the slab's atoms are marked (s) and the layer's (l), and z is from the slab's highest atom under the layer alone. Atoms count as bonded within 1.22 times the sum of their covalent radii plus 0.1 Å, and hollows of different stacking aren't told apart. Wavenumbers are with the slab held still, so by the reduced mass the stretch of a bond to one of its atoms is too low, by up to about half where that atom is much the lighter. The layer is held still too, so the stretch of a heavy atom's bond to one of its light atoms can be several times too low. The layer serves as the surface. Its atoms stay near their places in the lowest arrangement found in which all touch the slab, and none of the slab's moves by over about 1.8 Å. Each energy is taken against that layer alone. Whatever the equation names is added to the whole layer. Whether such a layer would form, or last at a process's temperature, isn't tested here. Each reactant and product is at its lowest found, in a cell of its own with the whole layer.", "the_layer_alone_in_rev-vdW-DF2": {"copies_by_their_bonds": {"B to 3 Rh": 8, "B to 6 Rh": 6, "B to 4 Rh": 4, "B to 2 Rh": 3, "B to 5 Rh": 2, "B to 1 Rh": 1}, "contacts_of_bonding_length_between_copies": {"B–B": 23}, "copies_under_a_slab_atom": 8, "it_rebuilds_the_face": "It moves atoms of the slab by up to about 1.7 Å."}, "search": "The learned potential PET-MAD began 18 scans and 40 guesses with the bonds half made, and refined the lowest. DFT tried 2 of its lowest paths, and a lower one may exist. Moves between sites are taken to be faster than the step.", "known_errors": ["Against 15 barriers of small molecules on Ru, Rh, Ir and NiAl, derived from measurements (three are those of functionals that match molecular beams, one of them RPBE), the mean absolute error was 0.41 eV (46% of the mean size) in rev-vdW-DF2, 0.50 (55%) in r²SCAN+rVV10, 0.35 (39%) in optB88-vdW and 0.16 (18%) in RPBE. On average rev-vdW-DF2 put the 7 from the gas 0.56 eV (77%) too low, the 5 splittings on the surface 0.29 eV (31%) too low and the 3 recombinations 0.28 eV (22%) too high. In rev-vdW-DF2, 29 differences between them of over 0.2 eV (0.87 on average) were 58% off, and 86% had the right sign. So rev-vdW-DF2 missed our pass mark (0.2 eV and 25%, with differences under 50% off and 85% right in sign). RPBE met it. Trends between faces are barely tested. No measured case had a halogen, a precursor or a large ligand, or was on Mo or a silicide.", "In all 26 whole reactions that were checked against tabulated enthalpies (of metal halides, carbonyls and RuO₄), all four methods put the way from the gaseous precursor to the film too far uphill, by a mean 1.6 to 1.9 eV a molecule (47% to 57% of the mean size). Their spread doesn't show this error, and how it's shared among the steps is unknown.", "That check is of clean faces. Among spectators only two values were checked, water's binding among O on Ru and CO's barrier to burning among O on Rh (with 0.44 of a layer, against the measured 0.5), and the mean absolute error was 0.18 eV (20% of the mean size) in rev-vdW-DF2, 0.33 (37%) in r²SCAN+rVV10, 0.18 (21%) in optB88-vdW and 0.27 (30%) in RPBE. These are too few for a pass.", "A lower arrangement may exist. A fragment that is no step's reactant has seldom had such a start.", "Of 161 random states and tops on covered faces, a search twice as long from another seed found one lower by over 0.1 eV for 29 (18%), by 1.12 eV at most, and only a higher one for 25. It found one for 1 of the 2 that had none.", "In 14 random cases with no spin in the narrower cells, VASP's r²SCAN+rVV10 gave the saddles' heights over their two ends within 0.008 eV of this program's on average (1.0% of their mean size), and 0.04 eV at worst."], "outcome": "The top is a saddle that was converged on DFT's forces, with a negative curvature along its mode. DFT relaxations from its two sides gave the structures before and after it. Those could stop at 0.05 eV/Å, so either may be a shelf and no true minimum. The saddle's mode hardly changes the reacting Rh–Cl distance, so it's mainly another motion, such as a turn, a slide or an approach to the slab.", "top_above_the_reactants_eV": {"covered": {"rev-vdW-DF2": 0.02, "r²SCAN+rVV10": 0.02, "optB88-vdW": 0.01, "RPBE": 0.01, "range": "0.01 eV, of values near zero (0.01 eV without RPBE)"}}, "top_above_the_free_molecule_eV": {"covered": {"rev-vdW-DF2": -5.66, "r²SCAN+rVV10": -5.72, "optB88-vdW": -5.5, "RPBE": -4.24, "range": "1.48 eV, 28% of their mean size (0.22 eV without RPBE)", "signs": "agree"}, "clean": {"rev-vdW-DF2": -4.56, "r²SCAN+rVV10": -5.04, "optB88-vdW": -4.51, "RPBE": -2.68}}, "rise_of_the_top_from_the_clean_face_eV": {"r²SCAN+rVV10": -0.68, "optB88-vdW": -0.98, "RPBE": -1.57, "signs": "agree"}, "rates": {"about": "By transition-state theory, at kT/h over the highest in free energy of the top and the two sides, with no tunnelling, diffusion or count of equivalent paths. Where two fragments meet, a constant is per site, and is to be multiplied by both coverages. The adsorbate's atoms vibrate harmonically on a rigid slab, with imaginary modes and those under 50 cm⁻¹ raised to that, which understates the entropy of what is loosely bound. They leave out the layer's own vibrations and the entropy of its arrangements. The products apart have no energy here, so no rise to them is counted.", "°C": [200, 300, 400], "forward": {"rev-vdW-DF2_zero_point_change_to_the_top_eV": 0.0, "rev-vdW-DF2_prefactor_over_the_top_at_300_°C_per_s": "2.1e+12", "log10_rate_constant_per_s": {"rev-vdW-DF2": [12.2, 12.2, 12.2], "r²SCAN+rVV10": [12.1, 12.2, 12.2], "optB88-vdW": [12.2, 12.3, 12.3], "RPBE": [12.2, 12.3, 12.3], "range": [0.1, 0.1, 0.1], "range_without_RPBE": [0.1, 0.1, 0.1]}}, "from_the_gas": {"about": "Of an ideal gas that is trapped at every collision, and then either leaves or takes this step, on 15 sites a nm².", "collisions_per_site_and_s_at_10_Pa": [5600.0, 5100.0, 4700.0], "log10_chance_per_collision": {"rev-vdW-DF2": [0.0, 0.0, 0.0], "r²SCAN+rVV10": [0.0, 0.0, 0.0], "optB88-vdW": [0.0, 0.0, 0.0], "RPBE": [0.0, 0.0, 0.0], "range": [0.0, 0.0, 0.0], "range_without_RPBE": [0.0, 0.0, 0.0]}}}, "in_rev-vdW-DF2": {"apart": {"RhCl3*": "Rh to 5 B; Cl to 1 B (×3)"}, "along_the_path": {"before": {"eV_against_the_top_on_the_structures_mesh": -0.02, "parting_Rh1–Cl4_Å": 2.83, "bonded": "Rh to 5 B; Cl to 1 B (×3)"}, "top": {"eV_against_the_top_on_the_structures_mesh": 0.0, "parting_Rh1–Cl4_Å": 2.82, "bonded": "Rh to 5 B; Cl to 1 B (×3)"}, "after": {"eV_against_the_top_on_the_structures_mesh": -0.17, "parting_Rh1–Cl4_Å": 3.65, "bonded": "Rh to 5 B and 2 Rh; Cl to 1 B (×3)"}}, "at_the_top": {"bonds_to_the_slab_Å": {"Rh1–B(l)": [2.08, 2.17, 2.17, 2.19, 2.2], "Cl2–B(l)": [1.81], "Cl3–B(l)": [1.88], "Cl4–B(l)": [1.87]}, "own_bonds_Å": {"Rh1–Cl2": 2.82, "Rh1–Cl3": 2.49, "Rh1–Cl4": 2.82}, "bader_charge_e": -1.69, "bader_charges_e": {"Rh1": 0.07, "Cl2": -0.6, "Cl3": -0.55, "Cl4": -0.61}, "work_function_eV": {"the_layer_alone": 5.34, "with_it": 5.31}, "wavenumbers_cm-1": "75 85 91 99 106 113 146 168 213 303 314 357", "structure_Å": "Rh1 0.00 0.00 1.85; Cl2 -1.87 1.23 3.57; Cl3 -0.20 -2.43 2.34; Cl4 2.66 0.22 2.77; B(l) 1.02 1.49 0.59; B(l) -1.90 1.04 1.76; B(l) -0.66 1.76 0.78; B(l) -0.64 -1.72 0.66; B(l) 1.04 -0.30 0.08; B(l) 2.53 0.62 0.95"}}, "notes": ["On the clean face, the saddle's mode hardly changes the reacting Rh–Cl distance, so it's mainly another motion, such as a turn, a slide or an approach to the slab."], "doubts": ["Some of these results are doubtful; see the notes after them."], "notes_on_the_results": {"doubts": ["RhCl3* moves distant atoms of the slab or the layer by up to 0.83 Å, so its energy may include a change of the face itself.", "In rev-vdW-DF2 1 of 3 starts of RhCl3* didn't stay as they were. The lowest of those became RhCl2* + Cl*, 0.53 eV above the given state, which may be short-lived.", "On PET-MAD 46 of 112 starts of RhCl3* broke up, so it may split as it lands. Its state is only the lowest that stayed whole.", "On a rigid slab the saddle has no imaginary mode, so its lowest one is left out of the rates.", "The top moves distant atoms of the slab or the layer by up to 0.83 Å, so its energy may include a change of the face itself.", "The top is taken against the reactant's rearranged layer too."]}, "run_times": ["a search for a fragment's layers with the learned potential PET-MAD (88 atoms): 3,239 s on 16 vCPUs (AMD EPYC).", "anneals by molecular dynamics, and relaxations with a learned potential, and not DFT (88 atoms): 125 s on one shared H100.", "relaxations with a learned potential, and not DFT (88 atoms): 2 s on one shared H100.", "rev-vdW-DF2 relaxation of a slab in our DFT code, 5 runs (88 atoms): 79 to 435 s each on 16 vCPUs (AMD EPYC, Intel Xeon).", "rev-vdW-DF2 single point on a slab in our DFT code, with a search for lower electronic states, 6 runs (88 to 92 atoms): 27 to 375 s each on 16 vCPUs (AMD EPYC, Intel Xeon).", "a search for a fragment's poses with the learned potential PET-MAD (92 atoms): 1,261 s on 16 vCPUs (AMD EPYC).", "a search for a step's saddles with the learned potential PET-MAD (92 atoms): 1,069 s on 16 vCPUs (AMD EPYC).", "rev-vdW-DF2 search for a saddle and its ends in our DFT code, with the learned potential PET-MAD choosing the steps (92 atoms): 2,632 s on 16 vCPUs (AMD EPYC).", "r²SCAN+rVV10 single point on a slab in our DFT code, with a search for lower electronic states, 3 runs (88 to 92 atoms): 144 to 220 s each on 16 vCPUs (AMD EPYC, Intel Xeon).", "optB88-vdW single point on a slab in our DFT code, with a search for lower electronic states, 3 runs (88 to 92 atoms): 61 to 80 s each on 16 vCPUs (AMD EPYC, Intel Xeon).", "RPBE single point on a slab in our DFT code, with a search for lower electronic states, 3 runs (88 to 92 atoms): 39 to 93 s each on 16 vCPUs (AMD EPYC, Intel Xeon).", "rev-vdW-DF2 force constants of an adsorbate by finite differences in our DFT code (92 atoms): 714 s on 16 vCPUs (Intel Xeon)."]}